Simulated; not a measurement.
{"formula": "C17H19ClN2O", "space_group": "P-1", "property": "band gap", "method": {"name": "HSE06, without phonons or spin–orbit coupling, but for the values that name the coupling", "program": "dft", "known_error": ""}, "notes": ["Coordinates of k are in the reciprocal axes of the conventional cell."], "structure": {"cell": {"a": 6.848, "b": 9.167, "c": 12.255, "alpha": 95.59, "beta": 106.62, "gamma": 94.97}, "sites": [["C", "2i", 0.0221, 0.3034, 0.4913], ["C", "2i", 0.0173, 0.2521, 0.8405], ["C", "2i", 0.0356, 0.7025, 0.271], ["C", "2i", 0.0369, 0.8945, 0.1453], ["C", "2i", 0.1317, 0.8081, 0.3679], ["C", "2i", 0.14, 0.9972, 0.238], ["C", "2i", 0.1764, 0.7659, 0.4896], ["C", "2i", 0.1815, 0.951, 0.3475], ["C", "2i", 0.211, 0.1519, 0.2243], ["C", "2i", 0.2591, 0.9009, 0.5804], ["C", "2i", 0.2997, 0.5652, 0.0267], ["C", "2i", 0.3381, 0.657, 0.5089], ["C", "2i", 0.3595, 0.5184, 0.1355], ["C", "2i", 0.3649, 0.711, 0.0159], ["C", "2i", 0.4782, 0.6146, 0.2297], ["C", "2i", 0.4607, 0.2405, 0.7827], ["C", "2i", 0.483, 0.808, 0.1101], ["H", "2i", -0.0059, 0.9228, 0.0585], ["H", "2i", 0.0112, 0.6658, 0.5955], ["H", "2i", 0.088, 0.4886, 0.7973], ["H", "2i", 0.0908, 0.4017, 0.5518], ["H", "2i", 0.1341, 0.2238, 0.5006], ["H", "2i", 0.144, 0.1763, 0.137], ["H", "2i", 0.1506, 0.9829, 0.5715], ["H", "2i", 0.1711, 0.2335, 0.2831], ["H", "2i", 0.2561, 0.0337, 0.4204], ["H", "2i", 0.2871, 0.5568, 0.4478], ["H", "2i", 0.2814, 0.8661, 0.6655], ["H", "2i", 0.3099, 0.4056, 0.1434], ["H", "2i", 0.378, 0.1683, 0.2429], ["H", "2i", 0.3683, 0.6266, 0.5958], ["H", "2i", 0.4066, 0.954, 0.578], ["H", "2i", 0.3676, 0.1651, 0.7091], ["H", "2i", 0.4826, 0.7082, 0.5004], ["H", "2i", 0.4689, 0.0801, 0.9009], ["H", "2i", 0.4768, 0.4227, 0.6865], ["O", "2i", 0.0093, 0.4382, 0.7167], ["N", "2i", 0.1281, 0.342, 0.9398], ["N", "2i", 0.1798, 0.4749, 0.9278], ["Cl", "2i", 0.2969, 0.773, 0.8822]], "relaxed_in": "r²SCAN+rVV10", "starting_structure": "a measured one from the Crystallography Open Database"}, "values": {"band_gap_eV": 2.53, "gap_type": "direct", "valence_top_at": "zone-boundary point k = (0.5, −0.5, 0)", "conduction_bottom_at": "zone-boundary point k = (0.5, −0.5, 0)", "least_direct_gap_eV": 2.53, "band_gap_with_spin_orbit_eV": 2.53}, "ground_state": {"method": "r²SCAN+rVV10", "program": "dft", "energy_above_hull_meV_per_atom": 214, "band_gap_eV": 1.85, "magnetic_order": "none"}, "notes_on_the_results": {"notes": ["The valence bands are as high at the zone-boundary point k = (−0.5, 0.5, 0.5), to within 0.01 eV.", "Spin–orbit coupling doesn't change the gap in r²SCAN on this structure, and so is taken not to change HSE06's.", "The remaining notes are on the crystal's structure and ground state.", "Its volume ends 8% smaller than in the measured structure from which it began. The calculation leaves out thermal and zero-point expansion."]}, "run_times": {"this_property": ["HSE06 single point with band energies (80 atoms, 12 k-points, bands at 7 k-points): 64 s on 32 vCPUs (Intel Xeon).", "r²SCAN single point, 2 runs (80 atoms): 24 s (18 k-points) and 25 s (60 k-points) on 16 vCPUs (Intel Xeon).", "r²SCAN single point with band energies, 2 runs (80 atoms, 18 k-points): 24 s (bands at 38 k-points) and 48 s (bands at 68 k-points) on 16 vCPUs (Intel Xeon).", "r²SCAN+SOC single point with band energies (80 atoms, 18 k-points, with a search for the band edges over many further k-points): 67 s on 16 vCPUs (Intel Xeon).", "Together these used 84 vCPU-minutes.", "Of these, the runs added for a study of the band edges with spin–orbit coupling (methods run: r²SCAN, r²SCAN+SOC) used 50 vCPU-minutes.", "A calculation may also rest on runs that weren't added for it."]}}